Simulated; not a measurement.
{"formula": "Sc4RhCu2Zn", "space_group": "R-3m", "property": "Bader charges", "method": {"name": "r²SCAN, with Bader's analysis of the density", "program": "our DFT code", "known_error": "In our tests on over 100 crystals, our DFT code's and VASP's mean charges of an element differed by 0.01 e in the median, and by about 0.3 e at most, in perchlorates, where our DFT code's match a calculation with all the electrons."}, "notes": ["A Bader charge is not an oxidation state: in a salt it's usually smaller, and in an alloy it also counts how the atoms share the space.", "Our own script averages the atoms' charges, and gives any maximum of the density on a bond between two like atoms of a non-metal or metalloid to those atoms.", "Electrons between the atoms, as in an electride, count as an atom's unless the density has a maximum there."], "structure": {"cell": {"a": 4.603, "c": 22.548}, "sites": [["Sc", "6c", 0, 0, 0.1218], ["Sc", "6c", 0, 0, 0.3724], ["Rh", "3a", 0, 0, 0], ["Cu", "6c", 0, 0, 0.2471], ["Zn", "3b", 0, 0, 0.5]], "relaxed_in": "r²SCAN", "starting_structure": "a calculated one from the Alexandria database"}, "values": {"mean_charges_e": {"Sc": 1.51, "Rh": -2.11, "Cu": -1.3, "Zn": -1.32}, "mean_basin_volumes_Å3": {"Sc": 11.3, "Rh": 27.1, "Cu": 21.3, "Zn": 22.9}}, "ground_state": {"method": "r²SCAN", "program": "our DFT code", "energy_above_hull_meV_per_atom": 2, "magnetic_order": "none"}, "run_times": {"this_property": ["Our DFT code, r²SCAN single point with Bader charges (8 atoms, 864 k-points): 26 s on 4 vCPUs (AMD EPYC)."]}}